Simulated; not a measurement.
{"series": "The ions of M(Me-amd)(CO)2, in the gas", "what_changes": "the central atom, M", "about": "These values are gathered from the members' own records, and the series may have further members that aren't given here. A pair of members is compared in the methods that have both. The methods disagree on it if two put it in opposite orders, each by more than any stated margin, and it's otherwise too close to tell if one is within that margin. Signs are counted likewise. A percentage is null where the mean size is within the margin. Agreement between methods doesn't show that they're right.", "quantities": [{"quantity": "the vertical ionisation energy, in eV", "methods_and_checks": ["Single points in PySCF, in a triple-zeta basis with diffuse functions (quadruple zeta for CCSD(T)), on ωB97X-D3(BJ) structures, with a shared spin–orbit shift and, unless the value is vertical, zero-point energy. A member may never have been made. The check that follows covers only the members that are marked as within it. On 24 measured vertical ionisation energies of transition metals' compounds (d⁰ and d¹⁰ halides and oxides, metallocenes and two carbonyls), ωB97M-V is off by a mean of 0.22 eV (2.3%), which passes the limit of 5% that was set beforehand, as do its trends."], "members": [{"member": "Ru(Me-amd)(CO)2", "ωB97M-V": 7.29, "PBE0-D3(BJ)": 7.21, "r²SCAN-D4": 7.15, "B2GP-PLYP-D3(BJ)": 7.53}, {"member": "Rh(Me-amd)(CO)2", "ωB97M-V": 7.59, "PBE0-D3(BJ)": 7.52, "r²SCAN-D4": 7.47, "B2GP-PLYP-D3(BJ)": 7.84}, {"member": "Ir(Me-amd)(CO)2", "ωB97M-V": 7.55, "PBE0-D3(BJ)": 7.46, "r²SCAN-D4": 7.38, "B2GP-PLYP-D3(BJ)": 7.75}], "agreement": {"margin": 0.05, "all methods": {"on_each_member's_sign": {"agree": 3, "disagree": 0}, "on_each_pair's_order": {"agree": 2, "disagree": 0, "too_close_to_tell": 1}}, "PBE0-D3(BJ) against ωB97M-V": {"on_each_member's_sign": {"agree": 3, "disagree": 0}, "on_each_pair's_order": {"agree": 2, "disagree": 0, "too_close_to_tell": 1}, "mean_difference": -0.08, "mean_absolute_difference_as_percent_of_the_mean_size": 1.1, "mean_absolute_difference_in_changes_between_members_as_percent_of_their_mean_size": 6.7}, "r²SCAN-D4 against ωB97M-V": {"on_each_member's_sign": {"agree": 3, "disagree": 0}, "on_each_pair's_order": {"agree": 2, "disagree": 0, "too_close_to_tell": 1}, "mean_difference": -0.143, "mean_absolute_difference_as_percent_of_the_mean_size": 1.9, "mean_absolute_difference_in_changes_between_members_as_percent_of_their_mean_size": 16.7}, "B2GP-PLYP-D3(BJ) against ωB97M-V": {"on_each_member's_sign": {"agree": 3, "disagree": 0}, "on_each_pair's_order": {"agree": 2, "disagree": 0, "too_close_to_tell": 1}, "mean_difference": 0.23, "mean_absolute_difference_as_percent_of_the_mean_size": 3.1, "mean_absolute_difference_in_changes_between_members_as_percent_of_their_mean_size": 16.7}}}, {"quantity": "the adiabatic ionisation energy, in eV", "methods_and_checks": ["Single points in PySCF, in a triple-zeta basis with diffuse functions (quadruple zeta for CCSD(T)), on ωB97X-D3(BJ) structures, with a shared spin–orbit shift and, unless the value is vertical, zero-point energy. A member may never have been made. Each ion has the lowest form that any start reached. Other isomers weren't searched for, and may lie lower. The check that follows covers only the members that are marked as within it. On 23 measured adiabatic ionisation energies of transition metals' compounds (small oxides, carbonyls, Cp compounds and three monofluorides), ωB97M-V is off by a mean of 0.22 eV (2.9%), which passes the limit of 5% that was set beforehand, as do its trends."], "members": [{"member": "Ru(Me-amd)(CO)2", "note": "The methods disagree on the spin of Ru(Me-amd)(CO)2⁺: the triplet is lower in PBE0-D3(BJ), by up to 0.02 eV. The relaxed Ru(Me-amd)(CO)2⁺ is taken as the singlet in every method.", "ωB97M-V": 7.03, "PBE0-D3(BJ)": 7.07, "r²SCAN-D4": 7.06, "B2GP-PLYP-D3(BJ)": 7.12}, {"member": "Rh(Me-amd)(CO)2", "ωB97M-V": 7.15, "PBE0-D3(BJ)": 7.11, "r²SCAN-D4": 7.11, "B2GP-PLYP-D3(BJ)": 7.47}, {"member": "Ir(Me-amd)(CO)2", "ωB97M-V": 7.26, "PBE0-D3(BJ)": 7.23, "r²SCAN-D4": 7.18, "B2GP-PLYP-D3(BJ)": 7.51}], "agreement": {"margin": 0.05, "all methods": {"on_each_member's_sign": {"agree": 3, "disagree": 0}, "on_each_pair's_order": {"agree": 1, "disagree": 0, "too_close_to_tell": 2}}, "PBE0-D3(BJ) against ωB97M-V": {"on_each_member's_sign": {"agree": 3, "disagree": 0}, "on_each_pair's_order": {"agree": 2, "disagree": 0, "too_close_to_tell": 1}, "mean_difference": -0.01, "mean_absolute_difference_as_percent_of_the_mean_size": 0.5, "mean_absolute_difference_in_changes_between_members_as_percent_of_their_mean_size": 34.8}, "r²SCAN-D4 against ωB97M-V": {"on_each_member's_sign": {"agree": 3, "disagree": 0}, "on_each_pair's_order": {"agree": 2, "disagree": 0, "too_close_to_tell": 1}, "mean_difference": -0.03, "mean_absolute_difference_as_percent_of_the_mean_size": 0.7, "mean_absolute_difference_in_changes_between_members_as_percent_of_their_mean_size": 47.8}, "B2GP-PLYP-D3(BJ) against ωB97M-V": {"on_each_member's_sign": {"agree": 3, "disagree": 0}, "on_each_pair's_order": {"agree": 2, "disagree": 0, "too_close_to_tell": 1}, "mean_difference": 0.22, "mean_absolute_difference_as_percent_of_the_mean_size": 3.1, "mean_absolute_difference_in_changes_between_members_as_percent_of_their_mean_size": 100.0}}}, {"quantity": "the adiabatic electron affinity, in eV", "methods_and_checks": ["Single points in PySCF, in a triple-zeta basis with diffuse functions (quadruple zeta for CCSD(T)), on ωB97X-D3(BJ) structures, with a shared spin–orbit shift and, unless the value is vertical, zero-point energy. A member may never have been made. Each ion has the lowest form that any start reached. Other isomers weren't searched for, and may lie lower. The check that follows covers only the members that are marked as within it. On 36 measured adiabatic electron affinities of transition metals' compounds (mostly oxides and carbonyls, with only two halides), ωB97M-V is off by a mean of 0.20 eV (9.8%), which passes the limit of 12% that was set beforehand, as do its trends."], "members": [{"member": "Ru(Me-amd)(CO)2", "ωB97M-V": 1.51, "PBE0-D3(BJ)": 1.56, "r²SCAN-D4": 1.73, "B2GP-PLYP-D3(BJ)": 2.15}, {"member": "Rh(Me-amd)(CO)2", "ωB97M-V": 0.26, "PBE0-D3(BJ)": 0.39, "r²SCAN-D4": 0.54, "B2GP-PLYP-D3(BJ)": 0.45}, {"member": "Ir(Me-amd)(CO)2", "ωB97M-V": 0.05, "PBE0-D3(BJ)": 0.18, "r²SCAN-D4": 0.33, "B2GP-PLYP-D3(BJ)": 0.14}], "agreement": {"margin": 0.05, "all methods": {"on_each_member's_sign": {"agree": 2, "disagree": 0, "too_close_to_tell": 1}, "on_each_pair's_order": {"agree": 3, "disagree": 0}}, "PBE0-D3(BJ) against ωB97M-V": {"on_each_member's_sign": {"agree": 2, "disagree": 0, "too_close_to_tell": 1}, "on_each_pair's_order": {"agree": 3, "disagree": 0}, "mean_difference": 0.103, "mean_absolute_difference_as_percent_of_the_mean_size": 17.0, "mean_absolute_difference_in_changes_between_members_as_percent_of_their_mean_size": 5.5}, "r²SCAN-D4 against ωB97M-V": {"on_each_member's_sign": {"agree": 2, "disagree": 0, "too_close_to_tell": 1}, "on_each_pair's_order": {"agree": 3, "disagree": 0}, "mean_difference": 0.26, "mean_absolute_difference_as_percent_of_the_mean_size": 42.9, "mean_absolute_difference_in_changes_between_members_as_percent_of_their_mean_size": 4.1}, "B2GP-PLYP-D3(BJ) against ωB97M-V": {"on_each_member's_sign": {"agree": 2, "disagree": 0, "too_close_to_tell": 1}, "on_each_pair's_order": {"agree": 3, "disagree": 0}, "mean_difference": 0.307, "mean_absolute_difference_as_percent_of_the_mean_size": 50.5, "mean_absolute_difference_in_changes_between_members_as_percent_of_their_mean_size": 37.7}}}, {"quantity": "the peak of the total cross section for ionisation by electrons, in Å²", "methods_and_checks": ["The binary-encounter-Bethe (BEB) model, on PySCF's Hartree–Fock orbitals with its threshold moved to DFT's ionisation energy, or on G₀W₀'s levels from ωB97X-D3(BJ). Both have core potentials beyond Ne. On 1 measured peak cross section of a transition metal's compound, BEB on Hartree–Fock's levels is off by 0.30 Å² (2.0%), but that is too few to judge."], "members": [{"member": "Ru(Me-amd)(CO)2", "BEB on Hartree–Fock's levels": 24.2, "BEB on G₀W₀'s levels": 28.5}, {"member": "Rh(Me-amd)(CO)2", "BEB on Hartree–Fock's levels": 24.0, "BEB on G₀W₀'s levels": 28.4}, {"member": "Ir(Me-amd)(CO)2", "BEB on Hartree–Fock's levels": 24.5, "BEB on G₀W₀'s levels": 28.9}], "agreement": {"BEB on G₀W₀'s levels against BEB on Hartree–Fock's levels": {"on_each_member's_sign": {"agree": 3, "disagree": 0}, "on_each_pair's_order": {"agree": 3, "disagree": 0}, "mean_difference": 4.37, "mean_absolute_difference_as_percent_of_the_mean_size": 18.0, "mean_absolute_difference_in_changes_between_members_as_percent_of_their_mean_size": 20.0}}}, {"quantity": "the mean static electronic polarisability, in Å³", "methods_and_checks": ["ωB97M-V without its VV10 term, in PySCF, with all electrons in x2c-TZVPPall and diffuse functions. The polarisability is the electronic part alone, from the dipole in small static fields. The check that follows covers only the members that are marked as within it. On 16 measured polarisabilities (of hydrides, halides, three metallocenes and OsO4), ωB97M-V is off by a mean of 0.31 Å³ (3.6%), which passes the limit of 6% that was set beforehand, as do its trends."], "members": [{"member": "Ru(Me-amd)(CO)2", "ωB97M-V": 19.7}, {"member": "Rh(Me-amd)(CO)2", "ωB97M-V": 19.4}, {"member": "Ir(Me-amd)(CO)2", "ωB97M-V": 19.9}]}]}